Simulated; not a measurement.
{"formula": "K2CuRhCl6", "space_group": "Fm-3m", "property": "effective masses", "method": {"name": "r²SCAN without spin–orbit coupling or phonons, as the bare bands' conductivity masses, averaged over each edge's carriers at 300 K", "program": "The DFT code and BoltzTraP2 26.3.1", "known_error": "We have no test on the edges of a gap that may lie between d levels, whose masses depend strongly on the functional."}, "notes": ["The distance to the next band is the least at one k-point, among the states within 0.1 eV of the edge.", "Spin–orbit coupling splits a degenerate valence top, and in our tests on nine cubic crystals made the holes' density-of-states mass 1.8 times lighter.", "The remaining notes are on the crystal's structure and ground state.", "r²SCAN binds monovalent Cu in halides too weakly against divalent Cu and the metal, by 0.3 to 0.5 eV for each Cu atom in our tests against measurement. So it makes the real CuCl, CuBr and CuI unstable, and halides with less Cu too stable.", "r²SCAN puts Cu's and Ag's filled d levels too high, so such a compound's gap is typically 1 to 2 eV too narrow, and can close."], "caution": "Some of these results are doubtful; see the notes after them.", "values": {"electron_mass_mₑ": 0.47, "electron_density_of_states_mass_mₑ": 1.1, "effective_density_of_conduction_states_at_300_K_per_cm3": 2.7e+19, "conduction_bottom_at": "X", "distance_to_the_next_conduction_band_eV": 1.85, "hole_mass_mₑ": 0.65, "hole_density_of_states_mass_mₑ": 6.7, "effective_density_of_valence_states_at_300_K_per_cm3": 4.4e+20, "valence_top_at": "L", "distance_to_the_next_valence_band_eV": 0.0}, "structure": {"cell": {"a": 9.672}, "sites": [["K", "8c", 0.25, 0.25, 0.25], ["Cu", "4a", 0, 0, 0], ["Rh", "4b", 0.5, 0.5, 0.5], ["Cl", "24e", 0.2537, 0, 0]], "relaxed_in": "r²SCAN", "starting_structure": "a calculated one from the Alexandria database"}, "ground_state": {"method": "r²SCAN", "program": "dft", "energy_above_hull_meV_per_atom": 19, "magnetic_order": "none"}, "notes_on_the_results": {"notes": ["Two bands meet at the valence top, to within 5 meV.", "The gap of these bands, 0.59 eV, is well under HSE06's with spin–orbit coupling, 1.44, but HSE06 can overstate the gaps of such compounds, so either may be the nearer."]}, "run_times": {"this_property": ["r²SCAN single point with band energies, 3 runs (10 atoms, 5×5×5 k-mesh): from 6 s (bands at 1 k-point) to 17 s (bands at 86 k-points) on 4 vCPUs (Intel Xeon), summing to 31 s.", "r²SCAN single point with band energies, 4 runs (10 atoms, 5×5×5 k-mesh): from 8 s (bands at 255 k-points) to 14 s (bands at 250 k-points) on 16 vCPUs (Intel Xeon), summing to 44 s.", "BoltzTraP2, band interpolation and Boltzmann transport (10 atoms, 6 bands, 575 irreducible k-points): 10 s on 4 vCPUs (AMD EPYC).", "Together these used 14 vCPU-minutes."]}}